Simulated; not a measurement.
{"formula": "Tl9CeTe6", "space_group": "I4/m", "property": "Bader charges", "method": {"name": "r²SCAN+rVV10, with Bader's analysis of the density", "program": "our DFT code", "known_error": "In our tests on over 100 crystals, our DFT code's and VASP's mean charges of an element differed by 0.01 e in the median, and by about 0.3 e at most, in perchlorates, where our DFT code's match a calculation with all the electrons."}, "notes": ["Sites are numbered by element in the order of the structure's list, and are given only where an element's atoms differ by 0.05 e or more.", "A Bader charge is not an oxidation state: in a salt it's usually smaller, and in an alloy it also counts how the atoms share the space.", "Our own script averages the atoms' charges, and gives any maximum of the density on a bond between two like atoms of a non-metal or metalloid to those atoms.", "The values leave out spin–orbit coupling.", "The remaining notes are on the crystal's structure and ground state.", "r²SCAN leaves the 4f electron of trivalent Ce at the Fermi level, which can make an insulator a metal. A partly filled 4f shell has several states in r²SCAN, and a calculation can end in one that is up to 0.1 eV per atom above the lowest.", "Beside the open 4f shell of trivalent Ce, Eu or Yb, the gap in r²SCAN+rVV10 usually opens at the 4f levels, and was 4 to 8 times too narrow in our tests on five oxides.", "With spin–orbit coupling a gap in r²SCAN+rVV10 is usually too narrow, so it needn't be nearer the real one than the gap without.", "r²SCAN+rVV10 can choose the wrong magnetic order, or give one to a crystal that really has none."], "caution": "Some of these results are doubtful; see the notes after them.", "structure": {"cell": {"a": 8.924, "c": 13.222}, "sites": [["Tl", "2a", 0, 0, 0], ["Tl", "16i", 0.1367, 0.3428, 0.16], ["Ce", "2b", 0, 0, 0.5], ["Te", "4e", 0, 0, 0.2596], ["Te", "8h", 0.1711, 0.6531, 0]], "relaxed_in": "r²SCAN+rVV10", "starting_structure": "a calculated one from the Materials Project"}, "values": {"mean_charges_e": null}, "ground_state": {"method": "r²SCAN+rVV10", "program": "our DFT code", "energy_above_hull_meV_per_atom": 0, "magnetic_order": "ferromagnetic", "kind_of_order_is_decided_in_this_method": false}, "notes_on_the_results": {"notes": ["A run for this analysis departs from the ground state's: a moment differs by 2.09 μB. So one of the two isn't converged, or they are in different states. For that reason its figures, which follow, don't count as the crystal's values.", "Bader charges, in e, as each element's mean: Tl +0.39, Ce +1.67 and Te −0.86.", "Where an element's atoms differ, their charges by site are: Te1 −0.92 and Te2 −0.84.", "The atoms' regions have mean volumes, in Å³, of: Tl 29.5, Ce 22.7 and Te 39.7.", "The remaining notes are on the crystal's structure and ground state.", "The magnetic order is undecided, since the lowest states are too close to rank with confidence. The spins lie 8.9 Å or more apart and hardly couple, so they would be paramagnetic at all but the lowest temperatures."]}, "run_times": {"this_property": ["Our DFT code, r²SCAN+rVV10 single point with Bader charges (16 atoms, 108 k-points, spin-polarised): 2.0 min on 16 vCPUs (AMD EPYC)."]}}